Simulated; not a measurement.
{"property": "capture of carriers at a defect's level", "host": "diamond", "formula": "C", "space_group": "Fd-3m", "defect": "Mg on a site of C next to Si on a site of C", "symbol": "Mg_C–Si_C", "level": "(0/-1)", "series": ["Capture at the levels of Mg_C–Si_C in diamond", "Capture at the (0/-1) level of Mg_C in diamond, alone and with a neighbouring defect", "Capture at the (0/-1) level of Si_C in diamond, alone and with a neighbouring defect"], "method": "Every value is calculated by DFT, and not measured, in our plane-wave PAW DFT code. Each is under its method's name: the screened hybrid HSE06; DD-r²SCAN, which is r²SCAN with a share of 1/ε∞ = 0.173 of unscreened exact exchange; the middle-range hybrid HISS; or plain r²SCAN, whose gap is too narrow. The cell has 216 sites, on r²SCAN's lattice, with a shifted 2×2×2 k-mesh and smooth cutoffs centred on 390 eV (HSE06, DD-r²SCAN, HISS and r²SCAN). Each charge's start came from a search of many sites, shapes and spins in r²SCAN and HSE06, on an earlier build. HSE06 relaxed those starts. To find two states that a downhill path joins, one charge's structure is then given the other charge and relaxed. Each method relaxed both states at those spins, and followed each along the line through the minima, with closed shells kept unpolarised. Lower electronic states were searched for at both minima's structures, and not at the other points. The points take a looser SCF tolerance than the default, which moved a test's energy by under 0.2 meV. Where the carrier leaves its orbital on the defect, the difference of the two curves is extended as a straight line. Levels have Kumagai and Oba's correction (Phys. Rev. B 89, 195205), and count from that method's own band edges. Cross-sections follow Alkauskas, Yan and Van de Walle (Phys. Rev. B 90, 075202), on each method's anharmonic curves. All take HSE06's electron–phonon coupling with the bands within 26 meV of the edge, uncorrected for the cell's charge, and a point charge's Sommerfeld factor at HSE06's harmonic mean mass. That analysis is by our own code. There is no spin–orbit coupling, dispersion term, vibrational entropy or narrowing of the gap by vibrations.", "lab_check": {"result": "This kind missed most of the marks that were set before it was compared with measurements. Only its levels passed. The figures are HSE06's, mostly for Si, Ge and GaN, and no gate oxide or silicon nitride was checked.", "levels": "Passed in HSE06 and DD-r²SCAN, and missed in the other two. 55 of 57 were found, and missed by 0.13 eV on average (10% of the gap), and by up to 0.67. DD-r²SCAN's missed by 0.13, HISS's by 0.18 and r²SCAN's by 0.28. Differences within a host missed by 0.14 eV, which is 90% of their mean size, though those over 0.2 eV had the right sign in 93% of pairs. The only three in oxides (Ga₂O₃ and ZnO) were all about 0.4 eV too shallow (34 to 71% of their depth). HSE06's gaps of GaN and AlN are 8% too narrow, and the other hybrids' 5 to 16% too wide. Oxides' gaps may be further off.", "relaxation_energies": "Missed. 20 were too large by 0.17 eV on average (53% of the measured mean), as an offset and not a factor, and the other hybrids' were larger still. In GaN about 0.07 eV of that comes from how the measured ones are defined. Changes within a host were good to 28%, and those over 0.1 eV had the right sign in 96% of pairs. Ten phonon energies were 37% too low, largely as they leave out the ions beyond the cell.", "light": "Missed. All 16 energies were too low, by 0.45 eV on average (17%; DD-r²SCAN's missed by 12% and HISS's by 11%) and by up to 1.3 in ZnO, though changes over 0.2 eV within a host all had the right sign. Ten widths in GaN were within 11% on average, but their order was unreliable.", "cross_sections": "Missed badly. 30 of 44 got a value. The 16 that release under three times their relaxation energy were off by a median factor of 10, and by up to 10⁵. The other 14 were off by a median factor of about 6,000, and by up to 10¹⁰ or more, nearly all too low, as were all 7 at attractive centres.", "barriers": "Missed. The cross-sections' own had a value for only 11, which missed by 0.02 eV on average, or as much as their size. Of the 16 classical barriers on the curves, 8 were under 0.1 eV, and the rest were 0.12 to 2.3 eV. So a high barrier or a small cross-section here doesn't show that the real capture is slow."}, "known_error": "A random sample, of 69 levels of 25 defects, was repeated in HSE06 in a cell about twice as large, at one k-point. In gaps over 2 eV the levels moved by 0.3% of the gap on average, the relaxation energies by 1.5% of their mean and the barriers by 5% of theirs. In narrower gaps those were 1.3%, 7% and 27%, the last mostly in a few cases. Cross-sections typically moved under twofold, but at worst by over 10⁵ (in Ge). By the later, fuller set of those repeats, about one in nine distances between the minima, and one in seven Huang–Rhys factors, moved by 10% or more. Searching 26 crossings in all coordinates changed their barriers by about 20% of their mean, and lowered 5 by over 0.1 eV. In a small cell, VASP's HSE06 repeated 172 sums of the two relaxation energies to 0.3% of their mean in the wider gaps, and to 0.5% in the narrower. In one more it ended in another electronic state, and was 55% higher. A barrier that rests on an extended curve is rough. Searching 61 defects again, with three times the random moves, found a lower state at 7 of their 183 stable charges (4%).", "definitions": "Q is the mass-weighted distance along the straight line from the higher charge's minimum (x = 0) to the lower's (x = 1). A charge's relaxation energy is its energy at the other's structure above its own minimum. Its phonon energy is from the cell's curvature along Q about that minimum, and its Huang–Rhys factor counts the phonons in its relaxation. A barrier on the curves is the least classical energy at which the two states meet, with the carrier at its band's edge. Tunnelling or a crossing off the line can make a real activation energy far lower, and a repulsive centre's field adds to it. Marcus's is (released − λ)²/4λ, for the mean relaxation energy λ, where the two are within twofold. A capture is inverted if it releases more than the final charge's relaxation energy. Light's energies are vertical ones, between the level and that band's edge. They're given where they lie in the gap and both charges keep the carrier on the defect, and don't show that it glows. A width is at half height, for a Gaussian. It takes one vibration along the line for all those in the cell, and so is narrower than they would give wherever soft and stiff ones both take part. A cross-section is for direct capture by many phonons alone, into one final structure, and is the coefficient over √(3kT/m), with the density-of-states mass. It leaves out capture through excited or hydrogen-like states, other vibrations, Auger capture and light, so a real one can be far larger. The carrier is taken to be in its band, though many oxides trap holes by themselves. A host's atom between the sites, with an empty site beside it, has sometimes just swung aside by about 1 Å, with its bonds whole. A small v is a vacancy.", "notes_with_values_in_HSE06_unless_they_name_another_method": ["Some of these results are doubtful; see the notes after them."], "band_gap_eV": {"HSE06": 5.29, "DD-r²SCAN": 5.59, "HISS": 6.02, "r²SCAN": 4.36}, "level_above_valence_band_eV": {"HSE06": 4.27, "DD-r²SCAN": 4.29, "HISS": 4.66, "r²SCAN": 3.62}, "distance_between_the_minima_u½Å": {"HSE06": 2.1, "DD-r²SCAN": 2.08, "HISS": 2.13, "r²SCAN": 2.05}, "longest_move_of_an_atom_Å": {"HSE06": 0.39, "DD-r²SCAN": 0.38, "HISS": 0.4, "r²SCAN": 0.38}, "states": [{"charge": 0, "net_spin_μB": 0, "structure_in_HSE06": "One Mg lies between the sites, with 9 C at 1.82 to 2.11 Å and 1 Si at 2.20 Å. One Si lies 0.43 Å from a 4-fold site of C, with 6 C at 1.83 to 2.27 Å and 1 Mg at 2.20 Å. A 4-fold site of C is empty, 1.09 Å from the Mg and 1.11 Å from the Si. Those two atoms are 2.20 Å apart.", "relaxation_energy_eV": {"HSE06": 1.46, "DD-r²SCAN": 1.45, "HISS": 1.62, "r²SCAN": 1.31}, "phonon_energy_meV": {"HSE06": 74, "DD-r²SCAN": 73, "HISS": 76, "r²SCAN": 70}, "Huang_Rhys_factor": {"HSE06": 20.0, "DD-r²SCAN": 20.0, "HISS": 21.0, "r²SCAN": 19.0}}, {"charge": -1, "net_spin_μB": 1, "structure_in_HSE06": "One Mg lies between the sites, with 9 C at 1.80 to 2.22 Å and 1 Si at 2.22 Å. One Si lies 0.42 Å from a 4-fold site of C, with 6 C at 1.83 to 2.30 Å and 1 Mg at 2.22 Å. A 4-fold site of C is empty, 1.10 Å from the Mg and 1.13 Å from the Si. Those two atoms are 2.22 Å apart. Of the host's other atoms, these have drawn apart: C–C from 1.54 to 2.30 Å.", "relaxation_energy_eV": {"HSE06": 1.27, "DD-r²SCAN": 1.4, "HISS": 1.46, "r²SCAN": 1.2}, "phonon_energy_meV": {"HSE06": 68, "DD-r²SCAN": 69, "HISS": 70, "r²SCAN": 68}, "Huang_Rhys_factor": {"HSE06": 19.0, "DD-r²SCAN": 20.0, "HISS": 21.0, "r²SCAN": 18.0}}], "electron_capture": {"reaction": "Mg_C–Si_C(0) + e⁻ → Mg_C–Si_C(-1)", "centre": "neutral", "energy_released_eV": {"HSE06": 1.02, "DD-r²SCAN": 1.3, "HISS": 1.36, "r²SCAN": 0.74}, "barrier_rests_on_an_extended_curve_in": "HSE06, DD-r²SCAN, HISS and r²SCAN", "barrier_on_the_curves_eV": {"DD-r²SCAN": 0.09}, "Marcus's_barrier_eV": {"HSE06": 0.02, "DD-r²SCAN": 0.0, "HISS": 0.01, "r²SCAN": 0.05}, "absorbed_light_that_frees_the_carrier_eV": {"HSE06": 2.48, "DD-r²SCAN": 2.74, "HISS": 2.98, "r²SCAN": 2.04}, "direct_multiphonon_cross_section_at_300_K_cm²": {"HSE06": 3.9e-17, "DD-r²SCAN": 4.4e-16, "HISS": 1.5e-16, "r²SCAN": 7.6e-18}, "its_range_among_the_hybrids_in_decades": 1.1, "in_HSE06": {"coupling_eV_per_u½Å": 0.041, "coupling_taken_at": "Mg_C–Si_C(-1)", "Sommerfeld_factor_at_300_K": 1.0, "coefficient_at_300_K_cm³_per_s": 6.5e-10, "cross_section_cm²": {"150 K": 2.1e-17, "450 K": 8.1e-17}, "its_activation_energy_near_300_K_eV": 0.05}}, "hole_capture": {"reaction": "Mg_C–Si_C(-1) + h⁺ → Mg_C–Si_C(0)", "centre": "attractive", "energy_released_eV": {"HSE06": 4.27, "DD-r²SCAN": 4.29, "HISS": 4.66, "r²SCAN": 3.62}, "barrier_on_the_curves_eV": {"HSE06": "over 2.5", "DD-r²SCAN": "over 2.5", "HISS": "over 2.5", "r²SCAN": "over 2.5"}, "Marcus's_barrier_eV": {"HSE06": 1.54, "DD-r²SCAN": 1.44, "HISS": 1.57, "r²SCAN": 1.12}, "emitted_light_eV": {"HSE06": 2.81, "DD-r²SCAN": 2.84, "HISS": 3.03, "r²SCAN": 2.31}, "its_width_at_0_K_eV": {"HSE06": 0.49, "DD-r²SCAN": 0.49, "HISS": 0.53, "r²SCAN": 0.46}, "doubts_on_the_cross_section": "An attractive centre often captures much faster through its hydrogen-like states.", "direct_multiphonon_cross_section_at_300_K_cm²": {"HSE06": "under 1e-24", "DD-r²SCAN": "under 1e-24", "HISS": "under 1e-24", "r²SCAN": "under 1e-24"}, "in_HSE06": {"coupling_eV_per_u½Å": 0.045, "coupling_taken_at": "Mg_C–Si_C(-1)", "Sommerfeld_factor_at_300_K": 16.0}}, "agreement_between_methods": {"the_level_lies": {"in the gap's upper half": "HSE06, DD-r²SCAN, HISS and r²SCAN"}, "the_lower_barrier_on_the_curves_is": {"the electron's": "HSE06, DD-r²SCAN, HISS and r²SCAN"}, "the_electron's_capture_is": {"not inverted": "HSE06, DD-r²SCAN, HISS and r²SCAN"}, "the_hole's_capture_is": {"inverted": "HSE06, DD-r²SCAN, HISS and r²SCAN"}, "range_of_λ_among_the_hybrids_as_percent_of_its_mean": 12}, "atoms_in_HSE06": {"orbital_that_takes_the_carrier": "By Löwdin's projections at x = 0.5 and one k-point, which can make like atoms differ, it has 35% on C1 (mostly p) and 30% on C9 (mostly p), and 5% on the half of the atoms that is furthest from the defect.", "bonds_and_near_distances_that_change_most_Å_from_0_to_-1": ["C9–C1 1.660 → 2.301", "C1–Si1 2.270 → 1.932", "C10–Mg1 2.107 → 2.217", "C12–C9 1.618 → 1.531", "C11–C9 1.618 → 1.531", "C8–Mg1 1.849 → 1.907"], "columns": "atom | place at x = 0, in Å from the defect's middle | move to x = 1, in Å | moments at x = 0 and 1, in μB", "nearest_atoms": ["Mg1 | 0.63 -0.63 0.63 | 0.07 0.13 0.07 | 0.00 0.04", "Si1 | -0.64 0.64 -0.64 | 0.02 0.07 0.02 | 0.00 0.03", "C1 | 0.93 1.14 0.93 | -0.25 0.16 -0.25 | 0.00 0.35", "C2 | 0.93 -0.93 -1.14 | 0.00 0.00 0.04 | 0.00 0.00", "C3 | -1.14 -0.93 0.93 | 0.04 0.00 0.00 | 0.00 0.00", "C4 | -1.81 -0.12 -1.81 | 0.01 0.01 0.01 | 0.00 0.00", "C5 | -1.81 1.81 0.12 | -0.04 0.03 -0.01 | 0.00 0.01", "C6 | 0.12 1.81 -1.81 | -0.01 0.03 -0.04 | 0.00 0.01", "C7 | -0.09 -1.84 1.84 | 0.02 0.00 -0.01 | 0.00 0.00", "C8 | 1.84 -1.84 -0.09 | -0.01 0.00 0.02 | 0.00 0.00", "C9 | 1.84 0.09 1.84 | 0.13 -0.20 0.13 | 0.00 0.23", "C10 | 0.88 -2.71 0.88 | 0.00 0.01 0.00 | 0.00 0.00", "C11 | 0.88 -0.88 2.71 | 0.05 -0.04 0.03 | 0.00 0.01", "C12 | 2.71 -0.88 0.88 | 0.03 -0.04 0.05 | 0.00 0.01"]}, "curves_in_HSE06": {"columns": "x | Q in u½Å | the cell's energy in eV above its own minimum, of Mg_C–Si_C(0) | of Mg_C–Si_C(-1). Brackets mark a point that the curve leaves out, as one charge's electrons are changing their state there or before it, and a dash one that wasn't obtained.", "points": ["-0.67 | -1.40 | 2.678 | (3.383)", "-0.54 | -1.13 | 1.464 | (2.298)", "-0.39 | -0.82 | 0.643 | (1.617)", "-0.27 | -0.56 | 0.257 | (1.340)", "0.00 | 0.00 | 0.000 | (1.274)", "0.25 | 0.52 | 0.136 | (1.186)", "0.50 | 1.05 | 0.458 | 0.592", "0.75 | 1.57 | 0.902 | 0.151", "1.00 | 2.10 | 1.461 | 0.000", "1.24 | 2.60 | 2.124 | 0.142", "1.49 | 3.14 | 2.993 | 0.606", "1.75 | 3.66 | 4.084 | 1.416", "2.00 | 4.19 | 5.483 | 2.625"]}, "host_crystal": {"primitive_cell_Å": ["0.0000 1.7799 -1.7799", "-1.7799 -1.7799 0.0000", "0.0000 1.7799 1.7799"], "supercell_matrix": [[-3, 0, 3], [-3, 0, -3], [-3, -6, -3]], "nearest_image_Å": 10.7, "means_over_directions_in_r²SCAN": {"optical_permittivity": 5.78, "static_permittivity": 5.78}, "masses_of_one_band_and_valley_in_HSE06": {"electron": {"density_of_states": 0.48, "harmonic_mean": 0.37}, "hole": {"density_of_states": 0.61, "harmonic_mean": 0.33}}}, "notes_on_the_results": {"notes_with_values_in_HSE06_unless_they_name_another_method": ["In Mg_C–Si_C(0), Mg has left its site.", "In Mg_C–Si_C(-1), Mg has left its site.", "In HSE06, DD-r²SCAN, HISS and r²SCAN the carrier changes its orbital on the defect between the minima. The curves keep to one orbital, so barriers beyond that change are less sure.", "In r²SCAN the bound on the hole's barrier holds only on this straight line. Two parabolas with the mean relaxation energy would cross at under half that height, so a bent path may be far lower."]}, "run_times": ["HSE06 relaxation and search for lower electronic states in our DFT code, 3 runs (216 atoms): 20 to 25 s each on one H100.", "HSE06 in our DFT code: both charges' relaxations, the points of both curves, and the searches for lower electronic states (216 atoms): 176 s on one H100.", "HSE06 relaxation of the perfect supercell, and band edges in the primitive cell, in our DFT code (216 atoms): 9 s on one H200.", "HSE06 electron–phonon couplings with the band edges in our DFT code (216 atoms): 71 s on one H100.", "DD-r²SCAN in our DFT code: both charges' relaxations, the points of both curves, and the searches for lower electronic states (216 atoms): 225 s on one H100.", "DD-r²SCAN relaxation of the perfect supercell, and band edges in the primitive cell, in our DFT code (216 atoms): 15 s on one H200.", "HISS in our DFT code: both charges' relaxations, the points of both curves, and the searches for lower electronic states (216 atoms): 229 s on one H100.", "HISS relaxation of the perfect supercell, and band edges in the primitive cell, in our DFT code (216 atoms): 27 s on one H200.", "r²SCAN in our DFT code: both charges' relaxations, the points of both curves, and the searches for lower electronic states (216 atoms): 970 s on 32 vCPUs (Intel Xeon 6975P-C).", "r²SCAN relaxation of the perfect supercell, and band edges in the primitive cell, in our DFT code (216 atoms): 27 s on 32 vCPUs (Intel Xeon)."]}